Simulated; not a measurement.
{"formula": "Sr3Ag2Zn9", "space_group": "Immm", "property": "vacancy", "of": {"defect": "Sr vacancy", "site": ["Sr", "2a", 0, 0, 0], "charge": 0}, "method": {"name": "r²SCAN supercell, relaxed in a fixed cell", "program": "dft", "known_error": "In 25 pure metals the vacancy's energy was 0.3 eV from the measured one on average and up to 1.1 eV off; no alloy or metallic compound was checked, and of magnetic compounds only two oxides, whose O vacancies were 0.3 and 0.9 eV too high."}, "notes": ["It is in a supercell of 56 atoms that repeats every 10.2 Å.", "In the compound the chemical potential of Sr is at most its element's, and wherever it is lower, the vacancy costs less by as much.", "An element's sites are numbered in the order in which the structure lists them."], "structure": {"cell": {"a": 4.511, "b": 9.176, "c": 13.663}, "sites": [["Sr", "2a", 0, 0, 0], ["Sr", "4i", 0, 0, 0.2974], ["Ag", "4h", 0, 0.1985, 0.5], ["Zn", "2d", 0.5, 0, 0.5], ["Zn", "8l", 0, 0.2877, 0.1283], ["Zn", "8l", 0, 0.3522, 0.333]], "relaxed_in": "r²SCAN", "starting_structure": "a calculated one from the Alexandria database"}, "values": {"formation_energy_with_its_atom_put_in_its_element_eV": 2.18, "the_same_with_no_atom_moved_eV": 2.51, "element_as": "fcc Sr (space group Fm-3m, ferromagnetic in r²SCAN, unlike the real metal; the moments lower that metal by about 8 meV per Sr atom)", "change_of_net_moment_muB": 0.0}, "ground_state": {"method": "r²SCAN", "program": "dft", "energy_above_hull_meV_per_atom": 49, "magnetic_order": "none"}, "notes_on_the_results": {"notes": ["Of the sites that DFT relaxed, the cheapest is Sr1.", "Relaxing moves the nearest atoms: 12 Zn by between 0.39 Å inwards and 0.05 Å outwards; 4 Ag by 0.02 Å outwards. The distances that shorten by 0.4 Å or more, to under 3.6 Å, are 2 Zn–Zn from 3.51 to 2.89 Å.", "A learned potential (PET-OMat) gave DFT its first guesses, and found no other low minimum by pushing the atoms around this vacancy. From the undistorted crystal, DFT reached the same energy. Also relaxed: Sr2 from its first guess, 0.03 eV higher (its largest move is Zn's 1.09 Å and its shortest new contact is Zn–Zn at 2.81 Å); Sr2 from a pushed guess, 0.08 eV higher (its largest move is Zn's 1.75 Å and its shortest new contact is Zn–Zn at 2.60 Å)."]}, "run_times": {"this_property": ["The learned potential PET-OMat, relaxations of a supercell with a vacancy (55 atoms, 2 defect positions): 62 s on 16 vCPUs (AMD EPYC).", "r²SCAN relaxation in a fixed cell, 6 runs (18 k-points): from 25 s (55 atoms, 4 steps) to 2.2 min (55 atoms, 8 steps) on 16 vCPUs, summing to 6.5 min.", "r²SCAN single point, 16 runs: from 17 s (55 atoms, 18 k-points) to 5.1 min (55 atoms, 147 k-points) on 16 vCPUs, summing to 21 min.", "r²SCAN single point (14 atoms, 72 k-points): 30 s on 4 vCPUs (Intel Xeon).", "Together these used 7.7 vCPU-hours.", "Its runs, timed or not, include those on the perfect crystal, but not any shared ones behind its element's energy."]}}